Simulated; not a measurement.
{"formula": "C13H15NO4Zn", "space_group": "P-1", "property": "band gap", "method": {"name": "HSE06, without phonons or spin–orbit coupling, but for the values that name the coupling", "program": "dft", "known_error": ""}, "notes": ["Coordinates of k are in the reciprocal axes of the conventional cell."], "values": {"band_gap_eV": 3.12, "gap_type": "direct", "valence_top_at": "zone-boundary point k = (0, 0, 0.5)", "conduction_bottom_at": "zone-boundary point k = (0, 0, 0.5)", "least_direct_gap_eV": 3.12, "band_gap_with_spin_orbit_eV": 3.12}, "structure": {"cell": {"a": 6.985, "b": 9.431, "c": 9.577, "alpha": 72.69, "beta": 94.6, "gamma": 87.56}, "sites": [["N", "2i", 0.159, 0.0947, 0.1822], ["H", "2i", 0.0338, 0.6313, 0.4443], ["H", "2i", 0.1436, 0.5235, 0.2573], ["H", "2i", 0.1813, 0.418, 0.9379], ["H", "2i", 0.2569, 0.6848, 0.0257], ["H", "2i", 0.1227, 0.3783, 0.1216], ["H", "2i", 0.2777, 0.4567, 0.6586], ["H", "2i", 0.3194, 0.9446, 0.872], ["H", "2i", 0.3213, 0.2146, 0.8514], ["H", "2i", 0.288, 0.1431, 0.6514], ["H", "2i", 0.497, 0.2421, 0.6021], ["H", "2i", 0.3671, 0.3723, 0.0847], ["H", "2i", 0.4312, 0.2121, 0.3688], ["H", "2i", 0.4851, 0.5576, 0.6069], ["H", "2i", 0.5093, 0.948, 0.3936], ["H", "2i", 0.4585, 0.4739, 0.7925], ["Zn", "2i", 0.0618, 0.1389, 0.3675], ["C", "2i", 0.0862, 0.7024, 0.3455], ["C", "2i", 0.0886, 0.8539, 0.3275], ["C", "2i", 0.1495, 0.6423, 0.2381], ["C", "2i", 0.1582, 0.9467, 0.1967], ["C", "2i", 0.2135, 0.7307, 0.1106], ["C", "2i", 0.2181, 0.8855, 0.0877], ["C", "2i", 0.2171, 0.1875, 0.0621], ["C", "2i", 0.2749, 0.672, 0.6944], ["C", "2i", 0.2213, 0.3486, 0.0508], ["C", "2i", 0.276, 0.9866, 0.9597], ["C", "2i", 0.2763, 0.135, 0.948], ["C", "2i", 0.3786, 0.5313, 0.6864], ["C", "2i", 0.4053, 0.1578, 0.5816], ["O", "2i", 0.0281, 0.9187, 0.4213], ["O", "2i", 0.0932, 0.6702, 0.6999], ["O", "2i", 0.3213, 0.2046, 0.4323], ["O", "2i", 0.3677, 0.7821, 0.697]], "relaxed_in": "r²SCAN+rVV10", "starting_structure": "a measured one from the Crystallography Open Database"}, "ground_state": {"method": "r²SCAN+rVV10", "program": "dft", "energy_above_hull_meV_per_atom": 136, "band_gap_eV": 2.41, "magnetic_order": "none"}, "notes_on_the_results": {"notes": ["Spin–orbit coupling doesn't change the gap in r²SCAN on this structure, and so is taken not to change HSE06's.", "The remaining notes are on the crystal's structure and ground state.", "Its volume ends 6% smaller than in the measured structure from which it began. The calculation leaves out thermal and zero-point expansion."]}, "run_times": {"this_property": ["HSE06 single point with band energies (68 atoms, 18 k-points, bands at 7 k-points): 34 s on 32 vCPUs (Intel Xeon).", "r²SCAN single point, 2 runs (68 atoms): 17 s (18 k-points) and 39 s (72 k-points) on 16 vCPUs (Intel Xeon).", "r²SCAN single point with band energies, 2 runs (68 atoms, 18 k-points): 14 s (bands at 39 k-points) and 62 s (bands at 77 k-points) on 16 vCPUs.", "r²SCAN+SOC single point with band energies (68 atoms, 18 k-points, with a search for the band edges over many further k-points): 52 s on 16 vCPUs (Intel Xeon).", "Together these used 67 vCPU-minutes.", "Of these, the runs added for a study of the band edges with spin–orbit coupling (methods run: r²SCAN, r²SCAN+SOC) used 49 vCPU-minutes.", "A calculation may also rest on runs that weren't added for it."]}}